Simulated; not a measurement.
{"step": "CH2C(C)CH* → CH2CC* + CH*", "face": "ε-TaN(10-11)", "about": "Part of a network of reactions for the thermal atomic layer deposition of TaN on itself. The slab was cut from the crystal at rev-vdW-DF2's lattice (a = 5.210, c = 2.913 Å), and is 9.2 Å thick, with its lowest 58% of atoms held and N outermost. In rev-vdW-DF2 it had the lowest surface energy of 12 endings with the film's own formula, of 4 low-index faces that aren't polar, each in its smallest cell. In rev-vdW-DF2's tests of this slab with Cl, CO and an adatom, a finer k-mesh than the energies' moved an energy of adsorption by up to 0.02 eV (0.7%), a wider cell (where the site was the same) by 0.006 eV (0.3%), and more held layers by 0.03 eV (1.1%), where the percentages are of those energies' mean size. Vibrations are taken on a rigid slab, so by the reduced mass the stretch of a bond to one of its N, other than H's, can be a quarter or more too low. The film is taken to be this form of the crystal, though it may grow in another, or be amorphous.", "method": "Plane-wave PAW DFT in our DFT code. rev-vdW-DF2 made the structures and vibrations, from starts that learned potentials proposed, and r²SCAN+rVV10, optB88-vdW and RPBE are single points on those structures. optB88-vdW is close kin to rev-vdW-DF2, so their agreement shows little, and RPBE has no dispersion, so it binds large fragments too weakly. A star marks what is adsorbed. Each fragment is alone in its cell on a clean face, where a film that grows is crowded and rough. Energies are electronic, with no zero-point energy unless they say so. The slab is Ta48N48, with its lowest 56 atoms held, in a cell of 1.12 nm² by 25 Å, with a dipole correction. Its k-mesh is 2×2 shifted for structures and 3×3 shifted for energies, which are extrapolated from a Gaussian smearing of 0.2 eV. Each energy had a search for lower electronic states. rev-vdW-DF2's also tested for a magnet, and the other methods have spin only where it found one. Wavenumbers are with the slab held still, so by the reduced mass the stretch of a bond to one of its atoms is too low, by up to about half where that atom is much the lighter. Reactants and products are each at their lowest found, and apart, from runs that aren't among those timed here. Atoms count as bonded within 1.22 times the sum of their covalent radii plus 0.1 Å, and hollows of different stacking aren't told apart.", "search": "The learned potential PET-MAD began 18 scans and 40 guesses with the bonds half made, and refined the lowest, which it also tried at 24 other places. Another learned potential climbed from 32 copies of the lowest tops. DFT tried 3 of the lowest paths, and a lower one may exist. Moves between sites and conformers are taken to be faster than the step. One calculator jumped between all these structures, which is the likely cause of any warning on its trajectory's energy.", "known_errors": ["Against 15 barriers of small molecules on Ru, Rh, Ir and NiAl, derived from measurements (three are those of functionals that match molecular beams, one of them RPBE), the mean absolute error was 0.41 eV (46% of the mean size) in rev-vdW-DF2, 0.50 (55%) in r²SCAN+rVV10, 0.35 (39%) in optB88-vdW and 0.16 (18%) in RPBE. On average rev-vdW-DF2 put the 7 from the gas 0.56 eV (77%) too low, the 5 splittings on the surface 0.29 eV (31%) too low and the 3 recombinations 0.28 eV (22%) too high. In rev-vdW-DF2, 29 differences between them of over 0.2 eV (0.87 on average) were 58% off, and 86% had the right sign. So rev-vdW-DF2 missed our pass mark (0.2 eV and 25%, with differences under 50% off and 85% right in sign). RPBE met it. Trends between faces are barely tested. No measured case had a halogen, a precursor or a large ligand, or was on Mo or a silicide.", "A random 162 steps were searched again on PET-MAD alone, about three times as hard and from another seed. In rev-vdW-DF2 its top was over 0.1 eV lower (about 14% of a typical barrier) in 24, and that much higher in 11. Only 10 of the lower ones were converged saddles that lead to the products, and those were at most 0.5 eV lower.", "As a test of the program alone, VASP made r²SCAN+rVV10 single points on the same structures for 1099 steps of smaller fragments without spin. Its barriers differed from our DFT code's by a mean 0.004 eV (0.6% of their mean size), and by at most 0.03."], "outcome": "The top is a saddle that was converged on DFT's forces, with a negative curvature along its mode. DFT relaxations from its two sides gave the structures before and after it. Those could stop at 0.05 eV/Å, so either may be a shelf and no true minimum.", "top_above_the_reactants_eV": {"rev-vdW-DF2": 1.5, "r²SCAN+rVV10": 1.57, "optB88-vdW": 1.47, "RPBE": 1.44, "range": "0.13 eV, 9% of their mean size (0.10 eV without RPBE)"}, "reaction_energy_eV": {"rev-vdW-DF2": -1.29, "r²SCAN+rVV10": -1.44, "optB88-vdW": -1.44, "RPBE": -1.45, "range": "0.16 eV, 11% of their mean size (0.15 eV without RPBE)", "signs": "agree"}, "rates": {"about": "By transition-state theory, at kT/h over the highest in free energy of the top and the two sides, with no tunnelling, diffusion or count of equivalent paths. Where two fragments meet, a constant is per site, and is to be multiplied by both coverages. The adsorbate's atoms vibrate harmonically on a rigid slab, with imaginary modes and those under 50 cm⁻¹ raised to that, which understates the entropy of what is loosely bound.", "°C": [200, 300, 400], "forward": {"rev-vdW-DF2_zero_point_change_to_the_top_eV": -0.09, "rev-vdW-DF2_prefactor_over_the_top_at_300_°C_per_s": "1.7e+13", "log10_rate_constant_per_s": {"rev-vdW-DF2": [-1.8, 0.9, 2.8], "r²SCAN+rVV10": [-2.6, 0.2, 2.2], "optB88-vdW": [-1.5, 1.1, 3.0], "RPBE": [-1.2, 1.4, 3.2], "range": [1.4, 1.2, 1.0], "range_without_RPBE": [1.1, 0.9, 0.8]}}, "backward": {"rev-vdW-DF2_zero_point_change_to_the_top_eV": 0.05, "rev-vdW-DF2_prefactor_over_the_top_at_300_°C_per_s": "3.6e+12", "log10_rate_constant_per_s": {"rev-vdW-DF2": [-17.7, -12.4, -8.7], "r²SCAN+rVV10": [-20.1, -14.4, -10.4], "optB88-vdW": [-19.0, -13.5, -9.6], "RPBE": [-18.7, -13.3, -9.5], "range": [2.4, 2.0, 1.7], "range_without_RPBE": [2.4, 2.0, 1.7]}}}, "in_rev-vdW-DF2": {"apart": {"CH2C(C)CH*": "C to 3 Ta; C to 1 Ta (×2); C to 1 N and 1 Ta", "CH*": "C to 3 Ta", "CH2CC*": "C to 3 Ta; C to 2 Ta; C to 1 Ta"}, "along_the_path": {"before": {"eV_against_the_top_on_the_structures_mesh": -0.66, "parting_C2–C3_Å": 1.53, "bonded": "C to 3 Ta; C to 2 Ta; C to 1 N and 1 Ta; C to 1 Ta"}, "top": {"eV_against_the_top_on_the_structures_mesh": 0.0, "parting_C2–C3_Å": 2.04, "bonded": "C to 3 Ta; C to 2 Ta; C to 1 N and 1 Ta; C to 1 Ta"}, "after": {"eV_against_the_top_on_the_structures_mesh": -0.79, "parting_C2–C3_Å": 3.28, "bonded": "C to 3 Ta; C to 2 Ta; C to 1 N and 2 Ta; C to 1 Ta"}}, "at_the_top": {"bonds_to_the_slab_Å": {"C1–Ta(s)": [2.14, 2.32, 2.48], "C2–Ta(s)": [2.34, 2.44], "C3–N(s)": [1.39], "C3–Ta(s)": [2.07], "C5–Ta(s)": [2.29]}, "own_bonds_Å": {"C1–C2": 1.35, "C3–H4": 1.09, "C2–C5": 1.44, "C5–H6": 1.1, "C5–H7": 1.09}, "bader_charge_e": -1.19, "bader_charges_e": {"C1": -0.79, "C2": -0.33, "C3": 0.02, "H4": 0.08, "C5": -0.25, "H6": 0.05, "H7": 0.03}, "work_function_eV": {"clean": 4.28, "with_it": 4.11}, "d_band_centre_of_the_bonded_atoms_when_clean_eV": 0.94, "largest_move_of_a_slab_atom_Å": 0.36, "wavenumbers_cm-1": "334i 206 235 343 368 425 488 512 563 668 755 829 845 1031 1043 1080 1399 1459 2998 3059 3083", "structure_Å": "C1 0.00 0.00 0.48; C2 -1.01 0.65 1.09; C3 -2.94 -0.01 1.04; H4 -3.08 -0.04 2.12; C5 -0.98 1.98 1.65; H6 -0.18 2.17 2.38; H7 -1.93 2.48 1.86; Ta(s) 1.28 -0.51 -1.16; Ta(s) -2.08 -0.51 -0.77; Ta(s) -0.03 2.13 -0.43; N(s) -3.75 0.77 0.23"}}, "run_times": ["a search for a fragment's poses with the learned potential PET-MAD (103 atoms): 616 s on 16 vCPUs (Intel Xeon).", "a search for a step's saddles with the learned potential PET-MAD (103 atoms): 824 s on 16 vCPUs (AMD EPYC).", "rev-vdW-DF2 search for a saddle and its ends in our DFT code, with the learned potential PET-MAD choosing the steps, 2 runs (103 atoms): 1,260 to 1,832 s each on 16 vCPUs (Intel Xeon).", "rev-vdW-DF2 relaxation of a slab in our DFT code (96 atoms): 72 s on 16 vCPUs (AMD EPYC).", "rev-vdW-DF2 single point on a slab in our DFT code, with a search for lower electronic states, 3 runs (96 to 103 atoms): 51 to 1,028 s each on 16 vCPUs (Intel Xeon).", "r²SCAN+rVV10 single point on a slab in our DFT code, with a search for lower electronic states, 2 runs (96 to 103 atoms): 408 to 514 s each on 16 vCPUs (AMD EPYC, Intel Xeon).", "optB88-vdW single point on a slab in our DFT code, with a search for lower electronic states, 2 runs (96 to 103 atoms): 78 to 122 s each on 16 vCPUs (AMD EPYC).", "RPBE single point on a slab in our DFT code, with a search for lower electronic states, 2 runs (96 to 103 atoms): 153 to 182 s each on 16 vCPUs (Intel Xeon).", "searches for saddles and their ends with a learned potential, and not DFT (103 atoms): 26 s on one shared H100.", "rev-vdW-DF2 force constants of an adsorbate by finite differences in our DFT code, 2 runs (103 atoms): 693 to 837 s each on 16 vCPUs (AMD EPYC, Intel Xeon)."]}